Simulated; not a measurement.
{"formula": "Y8MgAg2", "space_group": "C2/m", "property": "relaxed structure and formation energy", "method": {"name": "r²SCAN", "program": "dft", "known_error": "On alloys and other crystals with few anions or none in our tests, it missed measured formation enthalpies by 0.05 eV per atom and volumes by 1.5% on average. Its competing phases and elements may have used any of our builds. Put on one zero, their energies agreed within 0.13 meV per atom in nine of ten, but about one magnetic run in fifty ended in another state."}, "notes": ["A learned potential took the relaxation's first steps, and DFT finished it. No distortion of lower symmetry was looked for, except any that an order of spins or orbitals brings, so the crystal may be unstable against one.", "The hull is built from a list of measured and predicted phases of these elements, in the same method. Most of those were relaxed by a learned potential and then loosely by DFT, which in a few left the potential's cell as it was.", "In our tests the cohesive energies of 22 transition metals missed by 0.4 eV per atom on average, and a compound carries its elements' errors in proportion.", "The states at the Fermi level are averaged over about 0.1 eV.", "A label such as Y1 counts that element's sites, in the structure's order.", "The formation energy is relative to hcp Y (ferromagnetic in r²SCAN, unlike the real metal; the moments lower that metal by about 40 meV per Y atom), hcp Mg and fcc Ag.", "Our list of phases has no other structure of this formula, so none was compared."], "caution": "Some of these results are doubtful; see the notes after them.", "structure": {"cell": {"a": 17.938, "b": 5.276, "c": 7.129, "beta": 108.83}, "sites": [["Y", "4i", 0.0954, 0, 0.4699], ["Y", "4i", 0.1741, 0, 0.9785], ["Y", "4i", 0.3087, 0, 0.6947], ["Y", "4i", 0.4681, 0, 0.2231], ["Mg", "2a", 0, 0, 0], ["Ag", "4i", 0.3175, 0, 0.2975]], "relaxed_in": "r²SCAN", "before_relaxation": {"source": "a calculated one from the Alexandria database", "space_group": "C2/m", "cell": {"a": 16.131, "b": 5.343, "c": 8.388, "beta": 119.53}, "sites": [["Y", "4i", 0.102, 0, 0.4653], ["Y", "4i", 0.185, 0, 0.9602], ["Y", "4i", 0.3541, 0, 0.7967], ["Y", "4i", 0.4351, 0, 0.2741], ["Mg", "2a", 0, 0, 0], ["Ag", "4i", 0.2754, 0, 0.3743]]}}, "values": {"formation_energy_eV_per_atom": -0.106, "energy_above_hull_meV_per_atom": 35, "cohesive_energy_eV_per_atom": 3.78, "band_gap_eV": 0.0, "states_at_fermi_level_per_eV_per_atom": 0.7, "unenhanced_sommerfeld_coefficient_mJ_per_K2_per_mol_of_atoms": 1.65, "density_g_per_cm3": 4.95, "volume_Å3_per_atom": 29.03, "magnetic_order": "ferromagnetic", "kind_of_order_is_decided_in_this_method": false, "net_moment_μB_per_formula_unit": 0.52, "dimensions_of_bonding": 3, "is_polar": false, "nearest_neighbours_Å": {"Y–Ag": 2.83, "Y–Mg": 3.17}, "neighbours": {"Y1": "1 Mg at 3.23 Å, 2 Ag at 3.24 Å and 9 Y at 3.44 to 3.83 Å", "Y2": "3 Ag (1 at 2.83 and 2 at 3.32 Å), 1 Mg at 3.17 Å and 8 Y at 3.44 to 3.73 Å", "Y3": "3 Ag (1 at 2.89 and 2 at 3.49 Å) and 6 Y at 3.47 to 3.64 Å", "Y4": "1 Ag at 2.92 Å, 2 Mg at 3.23 Å and 10 Y at 3.56 to 3.93 Å", "Mg": "8 Y (2 at 3.17 and 6 at 3.23 Å) [cube]", "Ag": "9 Y at 2.83 to 3.49 Å"}, "lowest_mixture_of_other_formulas": [{"formula": "Y2Ag", "space_group": "Pnma", "share_of_atoms": 0.545, "formation_energy_eV_per_atom": -0.221, "structure_is_by_analogy": true}, {"formula": "Y", "share_of_atoms": 0.273}, {"formula": "YMg", "space_group": "Pm-3m", "share_of_atoms": 0.182, "formation_energy_eV_per_atom": -0.112, "structure_is_from": "the Materials Project"}], "energy_above_that_mixture_meV_per_atom": 35}, "notes_on_the_results": {"notes": ["The crystal's relaxation moved far from the starting structure.", "The magnetic order is undecided, since the lowest states are too close to rank with confidence. DFT often gives a metal weak moments that the real one lacks, so this one's may not be real."]}, "run_times": {"relaxation_and_ground_state": ["The learned potential PET-MAD, first guess at the structure, which DFT may not use (11 atoms): 17 s on 4 vCPUs (AMD EPYC).", "r²SCAN single point, 2 runs (11 atoms): 17 s (144 k-points, light settings) and 40 s (36 k-points, spin-polarised) on 4 vCPUs (AMD EPYC).", "r²SCAN single point, 11 runs: from 13 s (11 atoms, 315 k-points) to 1.7 min (22 atoms, 96 k-points, spin-polarised, light settings) on 16 vCPUs (AMD EPYC), summing to 7.8 min.", "r²SCAN relaxation, 3 runs (11 atoms): from 17 s (144 k-points, 6 steps) to 2.0 min (120 k-points, spin-polarised, 14 steps) on 16 vCPUs (AMD EPYC), summing to 2.8 min.", "r²SCAN single point with band energies (11 atoms, 315 k-points, bands at 216 k-points, spin-polarised): 61 s on 16 vCPUs (AMD EPYC).", "Together these used 3.2 vCPU-hours."]}}